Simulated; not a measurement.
{"material": "amorphous Mg₀.₇Hf₀.₃O₀.₉₅N₀.₂₄ on Si", "family": "amorphous insulators on silicon, germanium and other cubic channels", "design": {"channel": "Si", "host": "Mg", "guest": "Hf", "share": 0.3, "nitrogen": 0.2}, "what": "one periodic stack of amorphous Mg₀.₇Hf₀.₃O₀.₉₅N₀.₂₄ and Si(001), with two interfaces", "formula": "Hf19Mg44N18O71Si88", "method": "A stack is periodic, with two abrupt interfaces on Si(001), and has no native oxide, interlayer, hydrogen or fixed charge. The insulator has just enough extra anions to take the electrons of the faces' cut bonds. The insulator was melted and quenched between the faces by the learned potential PET-MAD, with every mass set to 25 u, under restraints that keep the channel whole, its back bonds free of anions, the anions apart and the film unpolarised. Then r²SCAN relaxed it for up to about eight steps at one k-point, with the channel's inner planes held, and lined up the two sides by the potentials at their atoms. The insulator's edges are medians over 6 cells of the glass alone, which PET-MAD quenched and r²SCAN relaxed. They are from PBE0 with 1/ε∞ of exact exchange, in one snapshot of PET-MAD's zero-point and 300 K vibrations. The channel's edges are HSE06's at r²SCAN's lattice, with the valence edge raised as spin–orbit coupling raises r²SCAN's. The code is our DFT code, but for the channel's lattice and spin–orbit shift and the glass's ε∞, which are VASP's.", "check_against_measurements": {"summary": "This method failed its check, against internal photoemission from one group on 12 channels and photoemission from seven groups on silicon. Between channels, a change in the insulator's conduction edge over the channel's valence edge was 0.68 eV off (root mean square), where 0.5 was allowed and predicting no change gives 0.70. A change of insulator was 0.69 eV off for electrons, against 0.64, and 0.87 for holes, against 0.92. Without silica, both were about twice as far off as predicting no change. Against internal photoemission, the conduction edges of insulators other than silica lay 0.5 eV too low on silicon, on average, and 0.5 eV too high on germanium. Barriers for holes were 0.7 eV too high on average, and Al₂O₃'s and HfO₂'s on silicon 0.9 to 2.3 eV too high. Nine of the alloy channels weren't compared, SiGe among them. The channel's gap, which the barrier for electrons subtracts, is unchecked, as are the density, the permittivity and the bonds.", "properties": {}}, "caveats": ["The potential feels no long-range field, and it sets where the ions near the interface end up, and so the interface's dipole. Melting eight pairs again in r²SCAN moved their mean barriers by up to 0.7 eV, and the standard errors leave that out.", "A stack has a gap if r²SCAN gives it over 0.3 eV at its one k-point. The others are averaged in, and the mean is unsound if they are the majority.", "By our own rule, a cell is partly crystallised if its cations' strongest Bragg peak is over half a perfect crystal's. Glassy ones have 0.15 to 0.4 of it, and some lie between.", "The hybrid's gaps of these glasses can miss those of real films by about 2 eV either way. Silica's is 9.9 eV against a measured 8.9 (Afanas'ev and Stesmans, 2000)."], "against_photoemission": "This very pair wasn't compared. In the check's MgO on Si, the insulator's conduction edge over the channel's valence edge is 0.80 eV below one group's measured value, and the barrier for holes is 0.31 eV above what follows from that group's gap of the insulator. Nitrogen moves the valence edge, and this design may miss by another amount.", "this_stack": {"electron_barrier_ev": 0.917, "hole_barrier_ev": 2.612, "r2scan_gap_at_one_k_point_ev": 1.104}, "mean_of_all_stacks": {"electron_barrier_ev": 1.097, "hole_barrier_ev": 2.432, "percent_with_a_gap": 90.0}, "partly_crystallised": false, "strongest_bragg_peak_of_the_cations": 0.296, "mean_atom_of_the_channel_faces": {"bonds_to_insulator_anions": 2.0, "bonds_to_insulator_cations": 0.188, "bonds_along_the_face": 0.0, "share_with_under_four_bonds": 0.0}, "largest_force_left_ev_angstrom": 0.133, "quench_ps": 14.4, "structure_from_learned_potential": {"lattice_angstrom": [[10.88, 0.0, 0.0], [0.0, 10.88, 0.0], [0.0, 0.0, 31.577]], "sites_fractional": [["Si", 0.0329, 0.0188, 0.4312], ["Si", 0.2428, 0.2259, 0.4356], ["Si", 0.0268, 0.5282, 0.4322], ["Si", 0.2551, 0.7258, 0.4345], ["Si", 0.5273, 0.0302, 0.4293], ["Si", 0.7448, 0.2253, 0.4363], ["Si", 0.5348, 0.5029, 0.4302], ["Si", 0.7228, 0.7286, 0.4292], ["Si", 0.1286, 0.3722, 0.3927], ["Si", 0.3805, 0.1305, 0.3873], ["Si", 0.143, 0.873, 0.391], ["Si", 0.3842, 0.6135, 0.3888], ["Si", 0.6433, 0.365, 0.3884], ["Si", 0.8833, 0.1236, 0.3892], ["Si", 0.6227, 0.8761, 0.3873], ["Si", 0.8754, 0.6242, 0.3893], ["Si", 0.0021, 0.2532, 0.3462], ["Si", 0.2544, 0.0026, 0.3452], ["Si", 0.0039, 0.7537, 0.3471], ["Si", 0.2503, 0.496, 0.3463], ["Si", 0.5036, 0.2557, 0.3448], ["Si", 0.7542, 0.9999, 0.3455], ["Si", 0.4985, 0.7491, 0.3449], ["Si", 0.754, 0.5002, 0.3448], ["Si", 0.125, 0.125, 0.3015], ["Si", 0.375, 0.375, 0.3015], ["Si", 0.125, 0.625, 0.3015], ["Si", 0.375, 0.875, 0.3015], ["Si", 0.625, 0.125, 0.3015], ["Si", 0.875, 0.375, 0.3015], ["Si", 0.625, 0.625, 0.3015], ["Si", 0.875, 0.875, 0.3015], ["Si", 0.0, 0.0, 0.2584], ["Si", 0.25, 0.25, 0.2584], ["Si", 0.0, 0.5, 0.2584], ["Si", 0.25, 0.75, 0.2584], ["Si", 0.5, 0.0, 0.2584], ["Si", 0.75, 0.25, 0.2584], ["Si", 0.5, 0.5, 0.2584], ["Si", 0.75, 0.75, 0.2584], ["Si", 0.125, 0.375, 0.2153], ["Si", 0.375, 0.125, 0.2153], ["Si", 0.125, 0.875, 0.2153], ["Si", 0.375, 0.625, 0.2153], ["Si", 0.625, 0.375, 0.2153], ["Si", 0.875, 0.125, 0.2153], ["Si", 0.625, 0.875, 0.2153], ["Si", 0.875, 0.625, 0.2153], ["Si", 0.0, 0.25, 0.1723], ["Si", 0.25, 0.0, 0.1723], ["Si", 0.0, 0.75, 0.1723], ["Si", 0.25, 0.5, 0.1723], ["Si", 0.5, 0.25, 0.1723], ["Si", 0.75, 0.0, 0.1723], ["Si", 0.5, 0.75, 0.1723], ["Si", 0.75, 0.5, 0.1723], ["Si", 0.125, 0.125, 0.1292], ["Si", 0.375, 0.375, 0.1292], ["Si", 0.125, 0.625, 0.1292], ["Si", 0.375, 0.875, 0.1292], ["Si", 0.625, 0.125, 0.1292], ["Si", 0.875, 0.375, 0.1292], ["Si", 0.625, 0.625, 0.1292], ["Si", 0.875, 0.875, 0.1292], ["Si", 0.9976, 0.9981, 0.0852], ["Si", 0.2503, 0.2508, 0.0837], ["Si", 0.9985, 0.4963, 0.0852], ["Si", 0.247, 0.7554, 0.0869], ["Si", 0.4984, 0.0014, 0.0861], ["Si", 0.7438, 0.2572, 0.0836], ["Si", 0.4985, 0.4976, 0.0837], ["Si", 0.7522, 0.7512, 0.0874], ["Si", 0.12, 0.3728, 0.0388], ["Si", 0.3759, 0.122, 0.0405], ["Si", 0.1238, 0.8733, 0.0408], ["Si", 0.3723, 0.6349, 0.0445], ["Si", 0.6152, 0.3721, 0.0345], ["Si", 0.869, 0.1251, 0.0439], ["Si", 0.6362, 0.8842, 0.046], ["Si", 0.8664, 0.6204, 0.0436], ["Si", 0.0007, 0.2201, 0.9967], ["Si", 0.224, 0.0237, 0.998], ["Si", 0.017, 0.7195, 0.003], ["Si", 0.2344, 0.5251, 0.0011], ["Si", 0.5146, 0.2107, 0.9901], ["Si", 0.736, 0.0212, 0.9974], ["Si", 0.5124, 0.7602, 0.0055], ["Si", 0.7096, 0.5399, 0.9966], ["N", 0.6788, 0.7414, 0.7844], ["N", 0.5935, 0.9535, 0.5534], ["O", 0.4595, 0.0079, 0.8888], ["N", 0.4253, 0.9095, 0.7647], ["O", 0.623, 0.7767, 0.8945], ["N", 0.2022, 0.1931, 0.8726], ["N", 0.2809, 0.3852, 0.7615], ["O", 0.6001, 0.6421, 0.9852], ["O", 0.179, 0.7193, 0.7832], ["O", 0.105, 0.0937, 0.6315], ["Mg", 0.492, 0.6814, 0.925], ["Mg", 0.9795, 0.292, 0.7855], ["O", 0.4496, 0.4913, 0.7033], ["Mg", 0.052, 0.2786, 0.8958], ["Mg", 0.3304, 0.8742, 0.9134], ["Mg", 0.7097, 0.5794, 0.8922], ["N", 0.3065, 0.7361, 0.4871], ["O", 0.5577, 0.6472, 0.5482], ["Mg", 0.396, 0.352, 0.5238], ["Hf", 0.2755, 0.1677, 0.6346], ["Hf", 0.5964, 0.9369, 0.9259], ["N", 0.7918, 0.9647, 0.9492], ["Mg", 0.2027, 0.8478, 0.5807], ["O", 0.4172, 0.6142, 0.794], ["O", 0.2788, 0.5469, 0.6303], ["O", 0.2958, 0.4976, 0.9552], ["O", 0.8551, 0.6285, 0.619], ["O", 0.9334, 0.0951, 0.6956], ["Mg", 0.3318, 0.1345, 0.915], ["N", 0.7915, 0.5692, 0.7084], ["O", 0.7806, 0.4501, 0.5561], ["Hf", 0.7878, 0.7143, 0.6717], ["Mg", 0.9065, 0.4712, 0.5984], ["Mg", 0.2744, 0.455, 0.6943], ["Mg", 0.9606, 0.7511, 0.5918], ["Hf", 0.8166, 0.1348, 0.9097], ["N", 0.4726, 0.837, 0.9608], ["O", 0.4323, 0.2534, 0.9484], ["Mg", 0.5354, 0.1119, 0.6756], ["Mg", 0.6524, 0.7921, 0.5232], ["O", 0.8452, 0.7016, 0.8711], ["O", 0.1418, 0.1157, 0.4498], ["O", 0.0713, 0.7665, 0.5382], ["O", 0.8152, 0.8053, 0.5549], ["O", 0.7686, 0.7839, 0.4742], ["O", 0.5029, 0.4525, 0.4794], ["Hf", 0.1784, 0.4238, 0.5993], ["Mg", 0.0368, 0.0493, 0.7458], ["N", 0.7784, 0.4825, 0.8366], ["O", 0.8621, 0.8852, 0.6327], ["Mg", 0.4244, 0.5685, 0.853], ["O", 0.3368, 0.7079, 0.8876], ["O", 0.2057, 0.322, 0.6591], ["Mg", 0.9107, 0.138, 0.5029], ["Mg", 0.4898, 0.7676, 0.6632], ["Mg", 0.7081, 0.8181, 0.8415], ["O", 0.4884, 0.3747, 0.8254], ["O", 0.7883, 0.9661, 0.8713], ["O", 0.6131, 0.6262, 0.6433], ["O", 0.332, 0.1276, 0.695], ["Mg", 0.6699, 0.3727, 0.5134], ["Hf", 0.4547, 0.4568, 0.7677], ["O", 0.1043, 0.7945, 0.6286], ["N", 0.6521, 0.3028, 0.6663], ["O", 0.6236, 0.9898, 0.8107], ["Mg", 0.9628, 0.5085, 0.7172], ["O", 0.9458, 0.3328, 0.7247], ["N", 0.6462, 0.42, 0.7569], ["Mg", 0.206, 0.1663, 0.5283], ["O", 0.1198, 0.1683, 0.7829], ["O", 0.2707, 0.2806, 0.5764], ["N", 0.9315, 0.2493, 0.9489], ["O", 0.2961, 0.26, 0.4829], ["O", 0.261, 0.9389, 0.8421], ["Mg", 0.0334, 0.8045, 0.7573], ["O", 0.0901, 0.6681, 0.8689], ["Mg", 0.4164, 0.4104, 0.9204], ["Hf", 0.4442, 0.9628, 0.5931], ["Hf", 0.607, 0.8924, 0.7557], ["O", 0.0037, 0.5038, 0.4838], ["O", 0.6154, 0.6277, 0.4456], ["Hf", 0.7594, 0.9659, 0.5843], ["O", 0.0401, 0.2369, 0.532], ["O", 0.5366, 0.5286, 0.8994], ["O", 0.6653, 0.0644, 0.724], ["Hf", 0.1026, 0.0501, 0.8429], ["Mg", 0.9968, 0.1781, 0.588], ["O", 0.9741, 0.9658, 0.7961], ["N", 0.6219, 0.1071, 0.9712], ["Mg", 0.2117, 0.764, 0.8418], ["O", 0.9509, 0.5972, 0.7797], ["Mg", 0.9283, 0.3811, 0.5166], ["N", 0.6331, 0.1251, 0.4513], ["O", 0.2968, 0.4489, 0.8713], ["O", 0.9456, 0.1584, 0.8623], ["O", 0.0024, 0.3377, 0.6192], ["Mg", 0.814, 0.0602, 0.8175], ["O", 0.6958, 0.2229, 0.8754], ["O", 0.1151, 0.6124, 0.9852], ["O", 0.5533, 0.2667, 0.5438], ["O", 0.9571, 0.7617, 0.9592], ["O", 0.2673, 0.9993, 0.9498], ["Mg", 0.278, 0.1998, 0.7483], ["Mg", 0.0201, 0.2531, 0.6748], ["Hf", 0.4289, 0.0096, 0.8203], ["O", 0.8618, 0.0913, 0.5607], ["O", 0.3067, 0.5221, 0.541], ["Mg", 0.6957, 0.5958, 0.5846], ["Hf", 0.6772, 0.3331, 0.8234], ["Mg", 0.7608, 0.2603, 0.7272], ["O", 0.3749, 0.7878, 0.5997], ["O", 0.4565, 0.9875, 0.4727], ["Hf", 0.7587, 0.5794, 0.7751], ["N", 0.8084, 0.285, 0.4805], ["Mg", 0.9256, 0.4361, 0.9502], ["Hf", 0.9053, 0.8454, 0.9076], ["Hf", 0.9666, 0.5529, 0.8473], ["O", 0.1185, 0.1292, 0.9904], ["O", 0.3703, 0.1677, 0.8014], ["O", 0.0583, 0.5219, 0.565], ["O", 0.1288, 0.5628, 0.7068], ["O", 0.6539, 0.8341, 0.6917], ["Mg", 0.922, 0.8277, 0.5032], ["Mg", 0.191, 0.5646, 0.9067], ["O", 0.8964, 0.8344, 0.7094], ["Mg", 0.5636, 0.1016, 0.5113], ["O", 0.8007, 0.2237, 0.7893], ["O", 0.4525, 0.9462, 0.658], ["N", 0.1289, 0.6402, 0.4456], ["Mg", 0.404, 0.6174, 0.5883], ["O", 0.4544, 0.1475, 0.6174], ["O", 0.024, 0.4576, 0.9012], ["O", 0.7712, 0.5167, 0.9499], ["Hf", 0.2616, 0.3198, 0.8279], ["O", 0.3415, 0.7494, 0.6974], ["Hf", 0.6268, 0.4701, 0.6891], ["Mg", 0.3223, 0.9365, 0.7059], ["Mg", 0.3309, 0.9116, 0.5026], ["Mg", 0.0459, 0.9331, 0.6635], ["Mg", 0.6058, 0.2433, 0.6055], ["Mg", 0.1539, 0.541, 0.7716], ["Mg", 0.2016, 0.6867, 0.6663], ["Hf", 0.149, 0.616, 0.5118], ["O", 0.9664, 0.9817, 0.4763], ["Mg", 0.3424, 0.741, 0.7588], ["O", 0.0821, 0.4155, 0.8178], ["N", 0.2873, 0.0051, 0.5575], ["O", 0.1384, 0.9272, 0.7176], ["O", 0.0499, 0.9325, 0.8883], ["Hf", 0.7888, 0.9885, 0.6846], ["O", 0.6907, 0.0591, 0.6351], ["Mg", 0.443, 0.6139, 0.502]]}, "structure_after_r2scan": {"lattice_angstrom": [[10.88, 0.0, 0.0], [0.0, 10.88, 0.0], [0.0, 0.0, 31.577]], "sites_fractional": [["Si", 0.0315, 0.0165, 0.4306], ["Si", 0.2402, 0.225, 0.4346], ["Si", 0.0249, 0.5274, 0.4313], ["Si", 0.2527, 0.7247, 0.434], ["Si", 0.5254, 0.0286, 0.4283], ["Si", 0.7431, 0.2257, 0.4358], ["Si", 0.5333, 0.5043, 0.4289], ["Si", 0.7224, 0.7295, 0.4279], ["Si", 0.1262, 0.3711, 0.3924], ["Si", 0.3793, 0.13, 0.387], ["Si", 0.142, 0.8716, 0.3909], ["Si", 0.3826, 0.614, 0.3885], ["Si", 0.6421, 0.3649, 0.3882], ["Si", 0.8824, 0.1224, 0.3894], ["Si", 0.6219, 0.876, 0.3869], ["Si", 0.8746, 0.6237, 0.389], ["Si", 0.0011, 0.2512, 0.3457], ["Si", 0.2532, 0.0024, 0.3448], ["Si", 0.0035, 0.753, 0.3467], ["Si", 0.2492, 0.4953, 0.3459], ["Si", 0.5029, 0.2552, 0.3444], ["Si", 0.7537, 0.9997, 0.3452], ["Si", 0.4987, 0.7485, 0.3445], ["Si", 0.7528, 0.4999, 0.3443], ["Si", 0.125, 0.125, 0.3015], ["Si", 0.375, 0.375, 0.3015], ["Si", 0.125, 0.625, 0.3015], ["Si", 0.375, 0.875, 0.3015], ["Si", 0.625, 0.125, 0.3015], ["Si", 0.875, 0.375, 0.3015], ["Si", 0.625, 0.625, 0.3015], ["Si", 0.875, 0.875, 0.3015], ["Si", 0.0, 0.0, 0.2584], ["Si", 0.25, 0.25, 0.2584], ["Si", 0.0, 0.5, 0.2584], ["Si", 0.25, 0.75, 0.2584], ["Si", 0.5, 0.0, 0.2584], ["Si", 0.75, 0.25, 0.2584], ["Si", 0.5, 0.5, 0.2584], ["Si", 0.75, 0.75, 0.2584], ["Si", 0.125, 0.375, 0.2153], ["Si", 0.375, 0.125, 0.2153], ["Si", 0.125, 0.875, 0.2153], ["Si", 0.375, 0.625, 0.2153], ["Si", 0.625, 0.375, 0.2153], ["Si", 0.875, 0.125, 0.2153], ["Si", 0.625, 0.875, 0.2153], ["Si", 0.875, 0.625, 0.2153], ["Si", 0.0, 0.25, 0.1723], ["Si", 0.25, 0.0, 0.1723], ["Si", 0.0, 0.75, 0.1723], ["Si", 0.25, 0.5, 0.1723], ["Si", 0.5, 0.25, 0.1723], ["Si", 0.75, 0.0, 0.1723], ["Si", 0.5, 0.75, 0.1723], ["Si", 0.75, 0.5, 0.1723], ["Si", 0.125, 0.125, 0.1292], ["Si", 0.375, 0.375, 0.1292], ["Si", 0.125, 0.625, 0.1292], ["Si", 0.375, 0.875, 0.1292], ["Si", 0.625, 0.125, 0.1292], ["Si", 0.875, 0.375, 0.1292], ["Si", 0.625, 0.625, 0.1292], ["Si", 0.875, 0.875, 0.1292], ["Si", 0.9974, 0.9987, 0.0857], ["Si", 0.2489, 0.2514, 0.0838], ["Si", 0.9974, 0.4972, 0.0851], ["Si", 0.2464, 0.7554, 0.0872], ["Si", 0.4981, 0.0018, 0.0862], ["Si", 0.7432, 0.2574, 0.0839], ["Si", 0.4978, 0.4981, 0.0839], ["Si", 0.7513, 0.7518, 0.0875], ["Si", 0.1184, 0.3739, 0.0387], ["Si", 0.374, 0.1221, 0.0407], ["Si", 0.1223, 0.8736, 0.0414], ["Si", 0.3712, 0.6344, 0.0448], ["Si", 0.6134, 0.3721, 0.0345], ["Si", 0.8684, 0.1251, 0.0443], ["Si", 0.6352, 0.8841, 0.0456], ["Si", 0.8654, 0.6213, 0.0434], ["Si", 0.0007, 0.2201, 0.9971], ["Si", 0.2223, 0.0234, 0.9988], ["Si", 0.0153, 0.7216, 0.0032], ["Si", 0.2322, 0.5269, 0.0014], ["Si", 0.5118, 0.211, 0.9908], ["Si", 0.7348, 0.0223, 0.9975], ["Si", 0.511, 0.7579, 0.0061], ["Si", 0.7088, 0.5387, 0.9969], ["N", 0.6797, 0.7423, 0.7841], ["N", 0.5895, 0.9582, 0.5529], ["O", 0.456, 0.0042, 0.8889], ["N", 0.4255, 0.91, 0.7643], ["O", 0.6233, 0.7775, 0.8951], ["N", 0.2021, 0.1915, 0.8722], ["N", 0.2781, 0.388, 0.7612], ["O", 0.5991, 0.641, 0.9856], ["O", 0.1753, 0.7214, 0.7818], ["O", 0.1034, 0.0954, 0.6307], ["Mg", 0.4904, 0.6802, 0.925], ["Mg", 0.9783, 0.292, 0.7846], ["O", 0.4473, 0.4945, 0.7028], ["Mg", 0.0508, 0.2783, 0.8958], ["Mg", 0.3279, 0.8714, 0.9146], ["Mg", 0.7081, 0.5814, 0.8927], ["N", 0.3008, 0.7372, 0.4868], ["O", 0.5534, 0.6514, 0.5468], ["Mg", 0.3927, 0.354, 0.522], ["Hf", 0.2733, 0.1699, 0.6344], ["Hf", 0.592, 0.9363, 0.9273], ["N", 0.7887, 0.9672, 0.9488], ["Mg", 0.1992, 0.8469, 0.5789], ["O", 0.4129, 0.6155, 0.7939], ["O", 0.2762, 0.5484, 0.6291], ["O", 0.2945, 0.4991, 0.9555], ["O", 0.8565, 0.628, 0.6195], ["O", 0.9331, 0.0927, 0.6943], ["Mg", 0.3303, 0.1321, 0.9155], ["N", 0.7891, 0.5685, 0.708], ["O", 0.7762, 0.4548, 0.5553], ["Hf", 0.7849, 0.7132, 0.6715], ["Mg", 0.9022, 0.471, 0.5977], ["Mg", 0.2713, 0.457, 0.6941], ["Mg", 0.9572, 0.753, 0.5921], ["Hf", 0.8149, 0.136, 0.9101], ["N", 0.4691, 0.8341, 0.9611], ["O", 0.4301, 0.2521, 0.9485], ["Mg", 0.5341, 0.1134, 0.6745], ["Mg", 0.6429, 0.7977, 0.5208], ["O", 0.8467, 0.7017, 0.8715], ["O", 0.1402, 0.114, 0.4487], ["O", 0.0646, 0.7647, 0.5377], ["O", 0.8045, 0.7991, 0.5552], ["O", 0.764, 0.786, 0.4734], ["O", 0.5, 0.4548, 0.4782], ["Hf", 0.1747, 0.4243, 0.5991], ["Mg", 0.0364, 0.0514, 0.745], ["N", 0.7737, 0.4841, 0.8365], ["O", 0.8605, 0.8854, 0.6318], ["Mg", 0.4233, 0.5663, 0.8528], ["O", 0.3353, 0.7076, 0.8872], ["O", 0.2029, 0.3238, 0.6586], ["Mg", 0.9071, 0.1367, 0.5021], ["Mg", 0.4869, 0.7697, 0.6624], ["Mg", 0.7081, 0.8193, 0.8418], ["O", 0.4861, 0.378, 0.8249], ["O", 0.7904, 0.9665, 0.8706], ["O", 0.6128, 0.6301, 0.6423], ["O", 0.3308, 0.1302, 0.6947], ["Mg", 0.6664, 0.3757, 0.5124], ["Hf", 0.4521, 0.4589, 0.7672], ["O", 0.1025, 0.7971, 0.6276], ["N", 0.6439, 0.3026, 0.6656], ["O", 0.6219, 0.9897, 0.8109], ["Mg", 0.9601, 0.5061, 0.7159], ["O", 0.9436, 0.3308, 0.724], ["N", 0.6444, 0.4194, 0.7562], ["Mg", 0.2028, 0.1676, 0.5278], ["O", 0.1194, 0.1687, 0.7825], ["O", 0.2665, 0.2823, 0.576], ["N", 0.9312, 0.2479, 0.9491], ["O", 0.293, 0.2594, 0.4821], ["O", 0.2588, 0.9395, 0.8396], ["Mg", 0.0328, 0.8091, 0.7557], ["O", 0.0927, 0.6623, 0.8662], ["Mg", 0.4155, 0.4105, 0.9214], ["Hf", 0.4388, 0.9648, 0.5915], ["Hf", 0.6063, 0.8943, 0.7558], ["O", 0.0001, 0.5032, 0.4828], ["O", 0.6157, 0.6277, 0.4439], ["Hf", 0.7552, 0.9646, 0.584], ["O", 0.0361, 0.2356, 0.5315], ["O", 0.5355, 0.5281, 0.8996], ["O", 0.6664, 0.0676, 0.7238], ["Hf", 0.1005, 0.0491, 0.8421], ["Mg", 0.9927, 0.1775, 0.5875], ["O", 0.9722, 0.9682, 0.795], ["N", 0.619, 0.1072, 0.9721], ["Mg", 0.2106, 0.764, 0.8406], ["O", 0.95, 0.5883, 0.7796], ["Mg", 0.9258, 0.381, 0.516], ["N", 0.6306, 0.1253, 0.4496], ["O", 0.2958, 0.4473, 0.8718], ["O", 0.9454, 0.1577, 0.8624], ["O", 0.9978, 0.3374, 0.6189], ["Mg", 0.8138, 0.0631, 0.818], ["O", 0.6957, 0.2239, 0.8748], ["O", 0.1155, 0.6166, 0.9851], ["O", 0.5492, 0.2693, 0.5426], ["O", 0.9565, 0.7662, 0.9592], ["O", 0.2652, 0.9974, 0.9504], ["Mg", 0.2782, 0.2021, 0.7482], ["Mg", 0.0179, 0.2517, 0.6741], ["Hf", 0.4269, 0.0097, 0.8202], ["O", 0.8596, 0.0866, 0.5598], ["O", 0.3036, 0.5228, 0.5399], ["Mg", 0.6991, 0.6088, 0.5816], ["Hf", 0.6744, 0.3345, 0.8231], ["Mg", 0.7553, 0.2604, 0.7277], ["O", 0.3708, 0.7887, 0.5986], ["O", 0.4564, 0.9846, 0.4721], ["Hf", 0.7582, 0.5799, 0.7747], ["N", 0.804, 0.284, 0.4809], ["Mg", 0.9247, 0.4353, 0.9515], ["Hf", 0.9032, 0.8474, 0.9074], ["Hf", 0.9643, 0.5496, 0.8479], ["O", 0.1179, 0.1292, 0.99], ["O", 0.3719, 0.1682, 0.8009], ["O", 0.0539, 0.5182, 0.5637], ["O", 0.125, 0.5643, 0.7057], ["O", 0.6517, 0.8366, 0.6917], ["Mg", 0.9161, 0.8257, 0.503], ["Mg", 0.1904, 0.5644, 0.9064], ["O", 0.8953, 0.8338, 0.7085], ["Mg", 0.5603, 0.1045, 0.5096], ["O", 0.8001, 0.2259, 0.7895], ["O", 0.4501, 0.948, 0.6567], ["N", 0.1293, 0.636, 0.4445], ["Mg", 0.4024, 0.6193, 0.5872], ["O", 0.4509, 0.149, 0.6162], ["O", 0.0212, 0.4572, 0.9019], ["O", 0.7701, 0.516, 0.9501], ["Hf", 0.2598, 0.32, 0.8282], ["O", 0.3398, 0.7508, 0.6968], ["Hf", 0.6235, 0.4699, 0.6882], ["Mg", 0.3218, 0.9383, 0.7053], ["Mg", 0.3227, 0.9155, 0.4999], ["Mg", 0.0441, 0.9355, 0.6627], ["Mg", 0.6013, 0.2443, 0.6041], ["Mg", 0.1479, 0.5431, 0.7712], ["Mg", 0.2007, 0.6888, 0.665], ["Hf", 0.1445, 0.6147, 0.511], ["O", 0.9656, 0.9793, 0.476], ["Mg", 0.3392, 0.7425, 0.7581], ["O", 0.0801, 0.411, 0.8186], ["N", 0.2827, 0.0063, 0.556], ["O", 0.1379, 0.9302, 0.7167], ["O", 0.0504, 0.9285, 0.8869], ["Hf", 0.7866, 0.9878, 0.6841], ["O", 0.6911, 0.0615, 0.6345], ["Mg", 0.4373, 0.6156, 0.501]]}, "definitions": "The barrier for holes is the channel's valence edge less the insulator's, and that for electrons is the insulator's conduction edge less the channel's. By our own rule, the glass's valence edge passes over one filled level for every 20 anions, which in oxides usually puts it 0.2 to 0.7 eV under the highest, and with nitrogen can put it further. Its conduction edge passes over up to as many empty levels that are spread over fewer than ten atoms.", "run_times": ["r²SCAN and HSE06 on the channel's crystal in our DFT code (8 atoms): 26 s on 16 vCPUs (Intel Xeon).", "melt, quench and vibrations of the glass with PET-MAD, 6 runs (124 atoms): 1,098 to 3,305 s each on 4 vCPUs (AMD EPYC, Intel Xeon).", "r²SCAN relaxation of the glass in our DFT code, 6 runs (124 atoms): 151 to 532 s each on 16 vCPUs (AMD EPYC, Intel Xeon).", "levels of the glass in our DFT code, once with HSE06 and twice with dielectric-dependent PBE0, 6 runs (124 atoms): 414 to 1,135 s each on 16 vCPUs (AMD EPYC, Intel Xeon).", "melt and quench of the insulator on the channel with PET-MAD, 10 runs (240 atoms): 863 to 1,317 s each on 16 vCPUs (AMD EPYC, Intel Xeon).", "r²SCAN relaxation of the stack in our DFT code, 10 runs (240 atoms): 145 to 435 s each on 16 vCPUs (AMD EPYC, Intel Xeon)."]}